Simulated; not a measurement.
{"formula": "VAu2", "space_group": "Immm", "property": "orbital make-up of the electronic states", "method": {"name": "r²SCAN, with Löwdin's projections of the states", "program": "our DFT code", "known_error": "In our tests on 61 crystals, our DFT code and VASP agreed within 0.05 eV on a centre and 1 point on a share nine times in ten, but another choice of orbitals often changes a share by 10 to 60% of itself, and typically moves a centre by 0.1 eV, or by 0.3 for an early metal's d and 0.7 for a metal's p."}, "notes": ["Our DFT code projects the states on free atoms' orbitals, made orthogonal by Löwdin's method, and our own script averages over energy, so counts and shares are approximate.", "A shell's centre is the mean energy of the middle 80% of its filled states, over all its element's atoms, and its marks are the means around their 10% and 90% points. Its count includes its share of the bonds, so a formally empty shell has one too.", "Energies are from the Fermi level, and states are counted down to −12 eV, or −17 for V 3d. A shell may have gaps between its marks, so its centre is a mean and needn't be a level. Weight in a distant band can pull a mark far out, and the centre too.", "Densities of states are of both spins, and are converged to about 5%, except beside narrow peaks and in dips. Those at the Fermi level are averaged over about 0.1 eV, so beside a steep edge they take in its tail.", "The rest of the states lies in shells that aren't named, such as most elements' outer s, or in no orbital, as between the atoms. Most metals' empty p shells aren't projected on, so their neighbours' counts and shares take in part of that weight.", "These states are calculated without spin–orbit coupling, which would split Au 5d.", "The remaining notes are on the crystal's structure and ground state.", "A measured crystal that otherwise matches it is reported with a distortion to a lower symmetry, which the calculated one lacks.", "r²SCAN can give a metal moments that are too large, or that the real one lacks, and can choose the wrong order.", "r²SCAN's large moments on V made several metals' volumes over 5% too large in our tests."], "caution": "The crystal's structure or ground state is in some doubt; see the notes after the results.", "values": {"filled_shells": {"V 3d": {"electrons_per_atom": 3.9, "centre_eV": -1.49, "lower_mark_eV": -5.2, "upper_mark_eV": -0.3}, "Au 5d": {"electrons_per_atom": 9.7, "centre_eV": -4.91, "lower_mark_eV": -6.5, "upper_mark_eV": -3.1}}, "states_at_the_fermi_level_per_eV_per_atom": 0.44, "mean_states_per_eV_per_atom_in_ranges_from_the_fermi_level": {"−1.5 to 0 eV": 0.76, "−0.3 to 0 eV": 0.53, "0 to 0.3 eV": 0.32, "0 to 1.5 eV": 0.6}, "shares_at_the_fermi_level_percent": {"V 3d": 72, "Au 5d": 12, "the rest": 16}, "states_at_the_fermi_level_per_eV_per_atom_of_its_element": {"V 3d": 0.94, "Au 5d": 0.082}}, "structure": {"cell": {"a": 3.265, "b": 3.576, "c": 8.574}, "sites": [["V", "2a", 0, 0, 0], ["Au", "4i", 0, 0, 0.3368]], "relaxed_in": "r²SCAN", "starting_structure": "a measured one from the Crystallography Open Database"}, "ground_state": {"method": "r²SCAN", "program": "our DFT code", "energy_above_hull_meV_per_atom": 0, "magnetic_order": "antiferromagnetic"}, "notes_on_the_results": {"notes": ["Within 1.5 eV of the Fermi level the density of states, per eV and atom and averaged over about 0.1 eV, is highest (1.23) at −0.90 eV. It stays above half of that from −1.23 to −0.23 eV. Within 1.5 eV of the Fermi level it is lowest (0.30) at +0.15 eV.", "The remaining notes are on the crystal's structure and ground state.", "The crystal's relaxation began in space group Cmcm with 6 atoms in the primitive cell, and ended within 0.03 Å of the higher symmetry of space group Immm.", "Learned potentials relaxed some other structures of this formula and put them higher, and DFT didn't calculate them, so one may still be lower."]}, "run_times": {"this_property": ["Our DFT code, r²SCAN single point with density of states (12 atoms, 288 k-points, 1,650-point k-mesh for the density of states, spin-polarised): 1.9 min on 16 vCPUs (AMD EPYC)."]}}